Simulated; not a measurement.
{"formula": "Sr3Ag2In4", "space_group": "C2/m", "property": "electron–phonon coupling and superconductivity", "method": {"name": "Harmonic phonons and their coupling to the electrons by linear response in r²SCAN, without spin–orbit coupling, and then the isotropic Eliashberg equations, with an assumed μ* of 0.13, the conventional value (arXiv:cond-mat/9604124), which we take at the phonons' root mean square energy", "program": "dft", "known_error": "In our tests on 39 superconductors it gave 0.3 to 5.5 times the measured transition temperature, and typically 1.3 times, on 20 its λ was typically 1.5 times the value inferred from experiment, and a few metals that hardly superconduct, or don't, got transitions of up to 12 K."}, "notes": ["The mesh of phonons stands for a supercell 12 Å wide. The electrons' smearing of 0.4 eV, with which the phonons were calculated, can hide a weak charge-density wave. For the sums over the Fermi surface, the phonons and their coupling were interpolated onto a much denser mesh.", "A transition temperature of zero means that none was found down to 0.1 K."], "caution": "Some of these results are doubtful; see the notes after them.", "structure": {"cell": {"a": 11.835, "b": 4.913, "c": 9.584, "beta": 112.77}, "sites": [["Sr", "2a", 0, 0, 0], ["Sr", "4i", 0.3181, 0, 0.3567], ["Ag", "4i", 0.4066, 0, 0.7362], ["In", "4i", 0.0187, 0, 0.3564], ["In", "4i", 0.2574, 0, 0.9165]], "relaxed_in": "r²SCAN", "starting_structure": "a calculated one from the Alexandria database"}, "values": {"electron_phonon_coupling_lambda": 0.34, "lambda_by_the_element_that_moves": {"Sr": 0.11, "Ag": 0.08, "In": 0.15}, "three_lowest_branches_share_of_lambda_percent": 21, "most_strongly_coupled_share_of_the_zone_that_gives_half_of_lambda_percent": 45, "superconducting_temperature_K": 0.0, "superconducting_temperature_at_other_mu_star_K": {"0.10": 0.13, "0.16": 0}, "superconducting_temperature_anisotropic_K": 0.0, "sommerfeld_coefficient_with_phonon_enhancement_mJ_per_K2_per_mol_of_formula_units": 13, "states_of_both_spins_at_fermi_level_per_eV_per_atom": 0.44, "plasma_energy_eV": 3.3, "root_mean_square_fermi_speed_1e6_m_per_s": 0.52, "coupling_weighted_logarithmic_mean_phonon_energy_meV": 9.0, "coupling_weighted_root_mean_square_phonon_energy_meV": 11, "lambda_times_mean_square_phonon_energy_meV2": 39, "phonon_energy_below_which_half_of_lambda_lies_meV": 9.3, "highest_phonon_energy_meV": 20}, "ground_state": {"method": "r²SCAN", "program": "dft", "energy_above_hull_meV_per_atom": 8, "magnetic_order": "none"}, "notes_on_the_results": {"notes": ["With an eighth of the points on the mesh for the Fermi surface, λ comes out within 1%. The full mesh's density of states is within 3% of the converged one. The phonons' own mesh wasn't refined. The phonons were calculated directly at none of the wavevectors that would double the primitive cell, so an instability there could be missed."]}, "run_times": {"this_property": ["r²SCAN single point (9 atoms, 50 k-points): 9 s on 4 vCPUs (Intel Xeon).", "r²SCAN single point (9 atoms, 384 k-points): 24 s on 16 vCPUs (Intel Xeon).", "r²SCAN relaxation (9 atoms, 180 k-points, 3 steps): 14 s on 16 vCPUs (Intel Xeon).", "r²SCAN DFPT electron–phonon coupling with its ground state, Boltzmann resistivity and Eliashberg equations (9 atoms, 243 k-points, 9-point q-mesh, 4,608-point fine k- and q-mesh): 35 min on 60 vCPUs (Intel Xeon).", "Together these used 35 vCPU-hours."]}}